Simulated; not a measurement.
{"formula": "Zr4Co3Zn", "space_group": "Pmm2", "property": "altermagnetism and spin splitting", "method": {"name": "r²SCAN", "program": "dft", "known_error": "Its classing of a given order agreed with a second analysis for all 137 antiferromagnets in our tests, so it is as sure as the calculated order and structure."}, "notes": ["The remaining notes are on the crystal's structure and ground state.", "r²SCAN puts the magnetic metals Cr, Fe and Co too low in energy beside many of their compounds, so one that has been made can seem unstable, most of all where that element is among its competing phases.", "r²SCAN can give a metal moments that are too large, or that the real one lacks, and can choose the wrong order."], "caution": "The crystal's structure or ground state is in some doubt; see the notes after the results.", "structure": {"cell": {"a": 3.229, "b": 4.234, "c": 9.953}, "sites": [["Zr", "1a", 0, 0, 0], ["Zr", "1b", 0, 0.5, 0.3031], ["Zr", "1c", 0.5, 0, 0.5123], ["Zr", "1d", 0.5, 0.5, 0.7754], ["Co", "1a", 0, 0, 0.7355], ["Co", "1b", 0, 0.5, 0.5621], ["Co", "1c", 0.5, 0, 0.2282], ["Zn", "1d", 0.5, 0.5, 0.0733]], "relaxed_in": "r²SCAN", "starting_structure": "a calculated one from the Alexandria database"}, "values": {"is_altermagnet": false, "largest_spin_moment_within_a_sphere_μB": 1.23}, "ground_state": {"method": "r²SCAN", "program": "dft", "energy_above_hull_meV_per_atom": 90, "magnetic_order": "antiferromagnetic"}, "notes_on_the_results": {"notes": ["In the calculated order, spins are opposed in half of the Co1–Co2 pairs at 2.73 Å and in none of the Co1–Co1 pairs at 3.23 Å. An element's sites are numbered as they come in the structure. The real crystal's pattern can be another.", "It isn't an altermagnet, since a translation takes one spin's atoms to the other's, which makes the two spins' bands the same at every k-point. None of the orders that were searched is one.", "The remaining notes are on the crystal's structure and ground state.", "In its magnetic order, a distortion shifts atoms by up to 0.01 Å, which is averaged out in the structure that is given."]}}